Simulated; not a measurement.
{"formula": "LaZr4S8", "space_group": "R-3m", "property": "Bader charges", "method": {"name": "r²SCAN, with Bader's analysis of the density", "program": "our DFT code", "known_error": "In our tests on over 100 crystals, our DFT code's and VASP's mean charges of an element differed by 0.01 e in the median, and by about 0.3 e at most, in perchlorates, where our DFT code's match a calculation with all the electrons."}, "notes": ["Sites are numbered by element in the order of the structure's list, and are given only where an element's atoms differ by 0.05 e or more.", "A Bader charge is not an oxidation state: in a salt it's usually smaller, and in an alloy it also counts how the atoms share the space.", "Our own script averages the atoms' charges, and gives any maximum of the density on a bond between two like atoms of a non-metal or metalloid to those atoms.", "Electrons between the atoms, as in an electride, count as an atom's unless the density has a maximum there."], "structure": {"cell": {"a": 7.303, "c": 20.503}, "sites": [["La", "3a", 0, 0, 0], ["Zr", "3b", 0, 0, 0.5], ["Zr", "9d", 0.5, 0, 0.5], ["S", "6c", 0, 0, 0.238], ["S", "18h", 0.1642, 0.8358, 0.5745]], "relaxed_in": "r²SCAN", "starting_structure": "a calculated one from the Alexandria database"}, "values": {"mean_charges_e": {"La": 1.89, "Zr": 2.02, "S": -1.25}, "charges_of_unlike_sites_e": {"Zr1": 1.97, "Zr2": 2.04, "S1": -1.17, "S2": -1.27}, "mean_basin_volumes_Å3": {"La": 21.9, "Zr": 12.9, "S": 29.8}}, "ground_state": {"method": "r²SCAN", "program": "our DFT code", "energy_above_hull_meV_per_atom": 21, "magnetic_order": "none"}, "run_times": {"this_property": ["Our DFT code, r²SCAN single point with Bader charges (13 atoms, 320 k-points): 28 s on 4 vCPUs (AMD EPYC)."]}}